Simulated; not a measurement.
{"formula": "RbCuThSe3", "space_group": "Cmcm", "property": "orbital make-up of the electronic states", "method": {"name": "r²SCAN+rVV10, with Löwdin's projections of the states", "program": "our DFT code", "known_error": "In our tests on 61 crystals, our DFT code and VASP agreed within 0.05 eV on a centre and 1 point on a share nine times in ten, but another choice of orbitals often changes a share by 10 to 60% of itself, and typically moves a centre by 0.1 eV, or by 0.3 for an early metal's d and 0.7 for a metal's p."}, "notes": ["Our DFT code projects the states on free atoms' orbitals, made orthogonal by Löwdin's method, and our own script averages over energy, so counts and shares are approximate.", "A shell's centre is the mean energy of the middle 80% of its filled states, over all its element's atoms, and its marks are the means around their 10% and 90% points. Its count includes its share of the bonds, so a formally empty shell has one too.", "Energies are from the valence-band top, and states are counted down to −12 eV, or −17 for Rb 4p, Th 6d and Se 4p. A shell may have gaps between its marks, so its centre is a mean and needn't be a level. Weight in a distant band can pull a mark far out, and the centre too.", "The shares of the highest filled and the lowest empty state are means over any states that are degenerate with them. Those within 0.3 eV can differ, since a flatter band nearby can outweigh that state.", "In reality the 5f states of Th are much changed by spin–orbit coupling and by correlation, which are left out, so their figures are only a rough guide.", "The rest of the states lies in shells that aren't named, such as most elements' outer s, or in no orbital, as between the atoms. Most metals' empty p shells aren't projected on, so their neighbours' counts and shares take in part of that weight.", "The d shell of Th is wide enough to take in part of the neighbours' states, so its weight in the filled states can be too high.", "The f shell of Th is empty in the free atom, so its count is mixed in from other states, and its weight in the filled states depends much on the projection.", "r²SCAN puts the empty f levels of Th too low, so their share of the lowest empty states can be too high.", "These states are calculated without spin–orbit coupling, which would split Rb 4p, Se 4p, Th 5f and Th 6d.", "The remaining notes are on the crystal's structure and ground state.", "r²SCAN+rVV10 puts Cu's and Ag's filled d levels too high, so such a compound's gap is typically 0.6 to 1.1 eV too narrow, and can close."], "values": {"filled_shells": {"Rb 4p": {"electrons_per_atom": 6.0, "centre_eV": -10.65, "lower_mark_eV": -10.8, "upper_mark_eV": -10.6}, "Cu 3d": {"electrons_per_atom": 9.8, "centre_eV": -1.55, "lower_mark_eV": -2.9, "upper_mark_eV": -0.4}, "Th 6d": {"electrons_per_atom": 2.4, "centre_eV": null, "lower_mark_eV": null, "upper_mark_eV": -1.0}, "Th 5f": {"electrons_per_atom": 0.7, "centre_eV": -1.33, "lower_mark_eV": -3.3, "upper_mark_eV": -0.3}, "Se 4p": {"electrons_per_atom": 4.7, "centre_eV": -2.26, "lower_mark_eV": -3.8, "upper_mark_eV": -0.6}}, "shares_within_0.3_eV_of_the_valence_band_top_percent": {"Se 4p": 46, "Cu 3d": 44, "Th 5f": 5, "Th 6d": 2, "the rest": 2}, "shares_within_0.3_eV_of_the_conduction_band_bottom_percent": {"Th 6d": 68, "Se 4p": 11, "Th 5f": 6, "Cu 3d": 1, "the rest": 14}, "shares_of_the_highest_filled_state_percent": {"Se 4p": 46, "Cu 3d": 43, "Th 5f": 10, "the rest": 1}, "shares_of_the_lowest_empty_state_percent": {"Th 6d": 70, "Se 4p": 9, "Cu 3d": 2, "the rest": 18}}, "structure": {"cell": {"a": 4.206, "b": 14.862, "c": 10.913}, "sites": [["Rb", "4c", 0, 0.2564, 0.25], ["Cu", "4c", 0, 0.5328, 0.25], ["Th", "4a", 0, 0, 0], ["Se", "4c", 0, 0.9369, 0.25], ["Se", "8f", 0, 0.3736, 0.5657]], "relaxed_in": "r²SCAN+rVV10", "starting_structure": "a calculated one from the Open Quantum Materials Database"}, "ground_state": {"method": "r²SCAN+rVV10", "program": "our DFT code", "energy_above_hull_meV_per_atom": 0, "magnetic_order": "none"}, "notes_on_the_results": {"notes": ["Part of Th 6d lies far down, among the s bands, which pull its lower mark down to −11.6 eV, and can pull its centre too, which comes out at −3.53 eV, so neither is given as a value.", "The highest energy at which Rb 4p holds most of the states is −10.51 eV, and the next band begins 5.60 eV above that."]}, "run_times": {"this_property": ["Our DFT code, r²SCAN+rVV10 single point with density of states (12 atoms, 108 k-points, 980-point k-mesh for the density of states): 56 s on 16 vCPUs (Intel Xeon)."]}}